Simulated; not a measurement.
{"formula": "La2HfN2Se2", "space_group": "I4/mmm", "property": "Seebeck coefficient against doping and temperature", "of": {"carriers": "electrons"}, "method": {"name": "Boltzmann equation at a constant relaxation time, on r²SCAN's bands with spin–orbit coupling", "program": "The DFT code and BoltzTraP2 26.3.1", "known_error": "In our only tests with gaps over 1 eV in r²SCAN, on three oxides and TiCoSb, whose gaps reach 2.2 eV, it fell short of all 14 measured coefficients, typically by a third."}, "notes": ["BoltzTraP2 interpolated the bands from 105 k-points that symmetry leaves distinct, and misses further points near the edges by about 2 meV.", "Each mass is that of one parabolic band with as many electrons and the same conductivity or Seebeck coefficient. Those are of the electrons alone, and count the undoped crystal's own among them.", "While one sign of carrier conducts, the coefficient depends on how the relaxation time changes with energy, and not on its length. The second set of values has scattering in proportion to the density of states, which in doped crystals missed measurements by more, nearly always falling short, and sometimes had the wrong sign.", "Doping only moves the Fermi level in the static crystal's bands, which is crude at 10²¹ per cm³. Phonon drag and polarons are left out, and whether the crystal can be so doped or so heated isn't calculated.", "The remaining notes are on the crystal's structure and ground state.", "The gap in r²SCAN is typically 20 to 30% too narrow, by our tests.", "With spin–orbit coupling a gap in r²SCAN is usually too narrow, so it needn't be nearer the real one than the gap without."], "caution": "Some of these results are doubtful; see the notes after them.", "structure": {"cell": {"a": 4.275, "c": 15.422}, "sites": [["La", "4e", 0, 0, 0.3867], ["Hf", "2a", 0, 0, 0], ["N", "4c", 0, 0.5, 0], ["Se", "4e", 0, 0, 0.1772]], "relaxed_in": "r²SCAN", "starting_structure": "a calculated one from the Alexandria database"}, "values": {"net_doping_per_cm3": [1e+18, 1e+19, 1e+20, 1e+21], "seebeck_coefficient_microvolt_per_K": {"300 K": [-472, -274, -93, -42], "600 K": [-546, -349, -161, -73], "900 K": [-591, -409, -221, -103]}, "seebeck_coefficient_with_scattering_by_density_of_states_microvolt_per_K": {"300 K": [-449, -254, -67, 17], "600 K": [-510, -311, -116, 18], "900 K": [-524, -350, -154, 0]}, "seebeck_coefficient_by_axis_microvolt_per_K": {"a": {"300 K": [-471, -274, -92, -32], "600 K": [-543, -346, -157, -61], "900 K": [-584, -401, -212, -92]}, "c": {"300 K": [-598, -421, -278, -95], "600 K": [-798, -598, -379, -137], "900 K": [-782, -614, -404, -166]}}, "conductivity_over_relaxation_time_1e18_per_ohm_m_s": {"300 K": [0.077, 0.77, 7.2, 40], "600 K": [0.07, 0.69, 6.5, 39], "900 K": [0.061, 0.59, 5.6, 37]}, "conductivity_over_relaxation_time_by_axis_1e18_per_ohm_m_s": {"a": {"300 K": [0.12, 1.1, 11, 50], "600 K": [0.1, 1.0, 9.5, 49], "900 K": [0.088, 0.86, 7.9, 47]}, "c": {"300 K": [0.00051, 0.0052, 0.12, 19], "600 K": [0.0026, 0.027, 0.41, 18], "900 K": [0.0068, 0.068, 0.82, 17]}}, "undoped_seebeck_coefficient_microvolt_per_K": {"600 K": -95, "900 K": -63}, "undoped_seebeck_coefficient_with_scattering_by_density_of_states_microvolt_per_K": {"600 K": 226, "900 K": 111}, "undoped_seebeck_coefficient_by_axis_microvolt_per_K": {"a": {"600 K": -130, "900 K": -72}, "c": {"600 K": 695, "900 K": 94}}, "undoped_conductivity_over_relaxation_time_1e18_per_ohm_m_s": {"600 K": 0.00024, "900 K": 0.012}, "undoped_conductivity_over_relaxation_time_by_axis_1e18_per_ohm_m_s": {"a": {"600 K": 0.00034, "900 K": 0.017}, "c": {"600 K": 3e-05, "900 K": 0.0019}}, "undoped_carriers_of_each_sign_per_cm3": {"600 K": 1800000000000000.0, "900 K": 1.1e+17}, "fermi_level_above_the_conduction_band_bottom_eV": {"300 K": [-0.08, -0.02, 0.08, 0.34], "600 K": [-0.21, -0.09, 0.05, 0.32], "900 K": [-0.37, -0.19, 0.01, 0.29]}, "conductivity_mass_in_electron_masses": {"300 K": [0.37, 0.37, 0.39, 0.71], "600 K": [0.4, 0.41, 0.43, 0.73], "900 K": [0.47, 0.48, 0.51, 0.77]}, "seebeck_mass_in_electron_masses": {"300 K": [0.84, 0.83, 0.71, 1.4], "600 K": [0.75, 0.75, 0.73, 1.3], "900 K": [0.8, 0.8, 0.83, 1.2]}, "highest_power_factor_over_relaxation_time_1e10_W_per_m_K2_s": {"300 K": 7.6, "600 K": 20, "900 K": 39}, "doping_at_that_power_factor_per_cm3": {"300 K": 4e+19, "600 K": 1e+21, "900 K": 1e+21}, "seebeck_coefficient_at_that_power_factor_microvolt_per_K": {"300 K": -162, "600 K": -73, "900 K": -103}, "with_a_coefficient_of_at_least_100_microvolt_per_K": {"highest_power_factor_over_relaxation_time_1e10_W_per_m_K2_s": {"600 K": 17}, "doping_at_that_power_factor_per_cm3": {"600 K": 1e+20}, "seebeck_coefficient_at_that_power_factor_microvolt_per_K": {"600 K": -156}}, "gap_of_these_bands_eV": 1.04}, "ground_state": {"method": "r²SCAN", "program": "dft", "energy_above_hull_meV_per_atom": 29, "magnetic_order": "none"}, "notes_on_the_results": {"notes": ["The undoped crystal's own electrons and holes change the coefficient by 10 μV/K or more up to 10¹⁸ per cm³ at 900 K, and the second set's often at heavier doping and lower temperature too. Those values hang on the gap, and on giving electrons and holes the same relaxation time. r²SCAN usually makes a gap too narrow. HSE06 gives these bands a gap of 1.59 eV.", "The bands have a gap of 1.04 eV, against a gap of 1.19 eV without spin–orbit coupling. r²SCAN puts empty f bands too low and filled ones too high, so these results would be unreliable if the narrow f bands of La lay near a band edge, which this calculation doesn't tell.", "Within 0.3 eV of their bottom, the conduction bands have minima at Γ (one valley) and at the zone-boundary point k = (0, 0, 1) (one valley, 0.10 eV higher). Here k is in the reciprocal axes of the conventional cell. Valleys with a barrier of under 15 meV between them count as one.", "The undoped values hang on the gap, and the coefficient above all on the assumption that electrons and holes have the same relaxation time. At 600 and 900 K the two sets disagree even in its sign, so the bands alone don't settle it. At 600 K they hold only for a perfect crystal, since a real one's defects can outnumber so few carriers. At 300 K the gap is too wide for the sums to give them.", "The values without an axis are for grains of all orientations side by side. It can conduct under 5% as well along c as it does at best, so the coefficient there is of little use, and a few carriers of the other sign can set it.", "The highest power factor is sought among the dopings of 10¹⁷ to 10²¹ per cm³ that give the coefficient the carriers' own sign, and leave the Fermi level within 0.5 eV of the gap. At 600 and 900 K it is still rising at one of those limits. At 600 K its coefficient is under 100 μV/K in size, so the carriers' own conduction of heat would leave a poor thermoelectric."]}, "run_times": {"this_property": ["r²SCAN+SOC single point with band energies, 3 runs (7 atoms, 64 k-points): from 7 s (bands at 40 k-points) to 25 s (bands at 38 k-points) on 16 vCPUs (AMD EPYC), summing to 42 s.", "BoltzTraP2, band interpolation and Boltzmann transport (7 atoms, 9 bands, 105 irreducible k-points): 6 s on 4 vCPUs (AMD EPYC).", "BoltzTraP2, band interpolation and search for valleys (7 atoms, 9 bands, 105 irreducible k-points): 5 s on 4 vCPUs (AMD EPYC).", "Together these used 12 vCPU-minutes."]}}